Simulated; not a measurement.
{"formula": "Ga3AlP4", "space_group": "P-43m", "property": "a dopant's or impurity's charge states, levels and formation energy", "of": {"defect": "Au on Al's site"}, "series": ["Guests on Al's site in Ga3AlP4 (P-43m)", "Au on Al's site in different crystals"], "results": {"r²SCAN": {"method": {"name": "r²SCAN supercell at one k-point, searched from several starting structures in PBEsol, corrected for its size, and set against HSE06's band edges, with the energies of the states that are stable or nearly so from a larger supercell of 96 atoms", "program": "VASP 6.6.1 for the supercells and the alignment of the band edges, and our DFT code for the host's permittivities, gap in HSE06 and competing phases, with our own scripts for the search, the relaxations and the size correction", "known_error": "As it's run here, against 33 measured levels of 4d and 5d metals on a site (21 in Si or Ge), this method was 0.18 eV off on average, or 14% of the gap (35% at worst), and mostly too high, where guessing mid-gap is 26% off. Any that it didn't find in the gap (5) count as at its edge. That passed our mark. The tests of the method as it's run here weren't blind: the calculation, and our rules for which values count, were refined after results on those cases had been seen, though nothing was fitted to them. Formation energies were checked only for 8 interstitial 3d metals in Si, and were 0.43 eV (16%) from measured ones on average, and mostly too low.", "formation_energies": "They are VASP's, all raised by 0.01 eV, which is our DFT code's difference from it on single points at a charge of −1, each with its own elements. That is because VASP's PAW files here are lighter."}, "values": {"host_band_gap_in_HSE06_eV": 2.29, "stable_charges": [1, 0, -1, -2], "transition_levels": [{"charges": "+1/0", "above_valence_band_eV": 0.31, "below_conduction_band_eV": 1.98}, {"charges": "0/-1", "above_valence_band_eV": 0.86, "below_conduction_band_eV": 1.42}, {"charges": "-1/-2", "above_valence_band_eV": 1.23, "below_conduction_band_eV": 1.06}], "formation_energy_with_fermi_level_at_valence_band_top_eV": {"+2": 1.92, "+1": 1.54, "0": 1.85, "-1": 2.71, "-2": 3.94}, "formation_energy_with_fermi_level_in_mid_gap_eV": 1.57, "growth_for_these_energies": {"favours_the_defect": "most", "chemical_potentials_from_elements_at_0_K_eV": {"Au": 0.0, "Al": -1.18}, "in_equilibrium_with": ["solid AuP from Alexandria", "solid AlP from the Materials Project"]}, "unpaired_electrons": {"+1": null, "0": null, "-1": 1, "-2": 0}, "capture_of_a_carrier": {"charge_before": -2, "captures": "hole", "zero_phonon_line_eV": 1.23, "relaxation_energy_eV": 0.16, "mean_phonon_energy_meV": 28, "huang_rhys_factor": 5.6, "classical_barrier_to_nonradiative_capture_eV": 1.8, "emission_peak_if_radiative_eV": 1.07, "emission_width_at_300_K_eV": 0.22}}, "bader_charges": {"method": "Bader's partition of r²SCAN's density in our DFT code, on VASP's structures and spins, in units of e. They are usually much smaller than formal charges.", "by_the_cell's_charge": {"+1": {"guest": -0.12, "atom_that_it_replaces": 2.21, "nearest_neighbours": [{"element": "P", "count": 4, "mean_charge": -0.6, "in_the_perfect_crystal": -1.24}]}, "0": {"guest": -0.15, "atom_that_it_replaces": 2.21, "nearest_neighbours": [{"element": "P", "count": 4, "mean_charge": -0.67, "in_the_perfect_crystal": -1.24}]}, "−1": {"guest": -0.19, "atom_that_it_replaces": 2.21, "nearest_neighbours": [{"element": "P", "count": 4, "mean_charge": -0.72, "in_the_perfect_crystal": -1.24}]}, "−2": {"guest": -0.27, "atom_that_it_replaces": 2.21, "nearest_neighbours": [{"element": "P", "count": 4, "mean_charge": -0.77, "in_the_perfect_crystal": -1.24}]}}}, "second_code": {"method": "Our DFT code repeated the stable states in r²SCAN as single points on VASP's structures and spins, with its own PAW files and its own energies of the elements. It then searched each for a lower electronic state, with the spin free and the atoms held. The structures, the band edges, any change in a larger supercell and any hydrogen-like estimate are taken from the first calculation, so those aren't checked.", "levels_above_valence_band": {"(+1/0)": {"VASP_eV": 0.31, "dft_eV": 0.32, "difference_as_percent_of_the_gap": 0.3}, "(0/−1)": {"VASP_eV": 0.86, "dft_eV": 0.86, "difference_as_percent_of_the_gap": -0.2}, "(−1/−2)": {"VASP_eV": 1.23, "dft_eV": 1.22, "difference_as_percent_of_the_gap": -0.4}}, "formation_energy_from_the_elements_in_mid_gap": {"VASP_eV": 2.73, "dft_eV": 2.75, "difference_as_percent": 0.5}, "search_by_charge": {"+1": "It found no state more than 0.05 eV lower.", "0": "It found no state more than 0.05 eV lower.", "−1": "It found no state more than 0.05 eV lower.", "−2": "It found no state more than 0.05 eV lower."}}, "g0w0": {"method": "Our DFT code ran G₀W₀ from r²SCAN, without spin–orbit coupling, on the host's own cell, with a k-mesh of 3×3×3, and on the defect's closed shells, with the supercell's 48 sites and one k-point. A closed shell's quasiparticle gives the level with the atoms held, and our own code corrects that for the cell's size, taking its charge as a point. VASP's energy of the relaxation that follows is added where an electron leaves, and subtracted where one arrives. A level that takes several electrons at once is the mean of its steps. These levels weren't converged in the cell's size or checked against measurements, and a d or f level can depend strongly on the functional from which G₀W₀ starts.", "host's_gap_eV": 2.5, "levels": {"(−1/−2)": {"r²SCAN's_level_as_percent_of_HSE06's_gap": 54, "G₀W₀'s_level_above_its_valence_band_eV": 1.27, "as_percent_of_its_gap": 51, "steps": [{"from_charge": -2, "to_charge": -1, "G₀W₀'s_level_with_the_atoms_held_eV": 1.08, "r²SCAN's_relaxation_energy_eV": 0.16, "change_in_a_larger_supercell_eV": 0.04}]}}}}, "HSE06": {"method": {"name": "HSE06 supercell at one k-point, with the atoms relaxed from where r²SCAN left them after a search in PBEsol, and also from where the other hybrid did, and from its own state with a further hole, and corrected for its size, with r²SCAN's changes of energy in a larger supercell of 96 atoms", "program": "Our DFT code, after the semilocal runs in VASP 6.6.1, with our own scripts for the search, the relaxations and the size correction", "known_error": "As it's run here, against 33 measured levels of 4d and 5d metals on a site (21 in Si or Ge), this method was 0.12 eV off on average, or 10% of the gap (32% at worst), and mostly too high, where guessing mid-gap is 26% off. Any that it didn't find in the gap (6) count as at its edge. That passed our mark. The tests of the method as it's run here weren't blind: the calculation, and our rules for which values count, were refined after results on those cases had been seen, though nothing was fitted to them."}, "values": {"host_band_gap_eV": 2.29, "stable_charges": [1, 0, -1, -2], "transition_levels": [{"charges": "+1/0", "above_valence_band_eV": 0.21, "below_conduction_band_eV": 2.08}, {"charges": "0/-1", "above_valence_band_eV": 0.77, "below_conduction_band_eV": 1.51}, {"charges": "-1/-2", "above_valence_band_eV": 1.15, "below_conduction_band_eV": 1.13}]}}, "DD-RSH-CAM": {"method": {"name": "DD-RSH-CAM supercell at one k-point, with the atoms relaxed from where r²SCAN left them after a search in PBEsol, and corrected for its size, with r²SCAN's changes of energy in a larger supercell of 96 atoms", "program": "Our DFT code, after the semilocal runs in VASP 6.6.1, with our own scripts for the search, the relaxations and the size correction", "known_error": "As it's run here, against 31 measured levels of 4d and 5d metals on a site (21 in Si or Ge), this method was 0.17 eV off on average, or 13% of the gap (32% at worst), and mostly too high, where guessing mid-gap is 25% off. Any that it didn't find in the gap (6) count as at its edge. That passed our mark. It gave no value for 2 more. The tests of the method as it's run here weren't blind: the calculation, and our rules for which values count, were refined after results on those cases had been seen, though nothing was fitted to them."}, "values": {"host_band_gap_eV": 2.37, "stable_charges": [1, 0, -1, -2], "transition_levels": [{"charges": "+1/0", "above_valence_band_eV": 0.31, "below_conduction_band_eV": 2.07}, {"charges": "0/-1", "above_valence_band_eV": 0.86, "below_conduction_band_eV": 1.52}, {"charges": "-1/-2", "above_valence_band_eV": 1.22, "below_conduction_band_eV": 1.16}]}}}, "formation_energy_from_the_elements_in_mid_gap": {"about": "The guest comes from its element at 0 K, and any atom that it replaces returns to its own, so no compound limits their chemical potentials. The Fermi level is in the middle of HSE06's gap, and each method has its own lowest charge there. The elements have r²SCAN's structures and magnetic orders in each method, but for weak moments and moves worth under 0.05 eV, and any change that r²SCAN found in a larger supercell is added in each, unless the notes on HSE06 say otherwise. Unless it's noted otherwise, the r²SCAN and rev-vdW-DF2 values are VASP's, shifted by our DFT code's difference from it on single points in r²SCAN. The HSE06 value comes from the same code and supercells as its levels, with no dispersion forces. The rev-vdW-DF2 value comes from single points in VASP on r²SCAN's structures and spins, at each charge within 0.5 eV of the lowest in r²SCAN. HSE06's and rev-vdW-DF2's formation energies haven't been checked against measurements.", "r²SCAN": {"program": "VASP, shifted towards our DFT code", "charge": -1, "energy_eV": 2.75}, "HSE06": {"program": "our DFT code", "charge": -1, "energy_eV": 2.87, "by_charge_with_fermi_level_at_valence_band_top_eV": {"+1": 3.03, "0": 3.24, "−1": 4.01, "−2": 5.17}}, "rev-vdW-DF2": {"program": "VASP, shifted towards our DFT code", "charge": -1, "energy_eV": 2.61}, "agreement": {"on_the_sign": "they agree", "spread_eV": 0.26, "spread_as_percent_of_the_mean_size": 9}}, "explaining_quantities": {"about": "These are for the first supercell, and the charges that came out stable, except those whose energy is only an estimate. Each functional relaxes from the last one's structure, and stops once it's predicted to gain under 8 meV more (16 in r²SCAN, after its first step), so distances may be a few hundredths of an Å off its own minimum, or still the last one's. One k-point can split bonds that should be equal, by as much as 6% for a soft centre in a narrow gap, and so a splitting of that size doesn't show a real distortion. A guest's move off its site may be false too. Orbitals are Kohn–Sham ones at the supercell's one k-point, which misses the band edges, and count from that functional's own valence-band top with no correction for the cell's charge, so they aren't transition levels. The nearest atoms needn't all be bonded.", "host_band_edges_on_r²SCAN's_structure_with_the_mean_potentials_aligned": {"r²SCAN": {"valence_band_top_eV": 0.0, "conduction_band_bottom_eV": 1.89}, "HSE06": {"valence_band_top_eV": -0.26, "conduction_band_bottom_eV": 2.03}}, "host_static_permittivity_in_r²SCAN_principal_values": [10.9, 10.9, 10.9], "r²SCAN": {"moments_and_shares": "within VASP's atomic spheres", "nearest_atoms_of_the_replaced_atom_Å": {"P": [2.36, 2.36, 2.36, 2.36]}, "by_charge": {"+1": {"is_settled": false, "nearest_atoms_Å": {"P": [2.36, 2.37, 2.46, 2.46]}, "guest_off_its_site_Å": 0.16, "largest_move_of_a_host_atom_Å": 0.18, "the_cell's_moment_μB": 1, "moment_on_the_guest_μB": 0.14, "highest_filled_orbital": {"eV": -0.3, "percent_on_the_guest": 20}, "lowest_empty_orbital": {"eV": 0.07, "percent_on_the_guest": 28}}, "0": {"is_settled": false, "nearest_atoms_Å": {"P": [2.38, 2.39, 2.46, 2.46]}, "guest_off_its_site_Å": 0.14, "largest_move_of_a_host_atom_Å": 0.13, "the_cell's_moment_μB": 2, "moment_on_the_guest_μB": 0.34, "highest_filled_orbital": {"eV": -0.05, "percent_on_the_guest": 27}, "lowest_empty_orbital": {"eV": 0.4, "percent_on_the_guest": 30}}, "-1": {"nearest_atoms_Å": {"P": [2.4, 2.41, 2.42, 2.42]}, "guest_off_its_site_Å": 0.02, "largest_move_of_a_host_atom_Å": 0.1, "the_cell's_moment_μB": 1, "moment_on_the_guest_μB": 0.19, "highest_filled_orbital": {"eV": 0.28, "percent_on_the_guest": 32}, "lowest_empty_orbital": {"eV": 0.61, "percent_on_the_guest": 34}}, "-2": {"nearest_atoms_Å": {"P": [2.4, 2.4, 2.41, 2.41]}, "guest_off_its_site_Å": 0.02, "largest_move_of_a_host_atom_Å": 0.06, "the_cell's_moment_μB": 0, "highest_filled_orbital": {"eV": 0.51, "percent_on_the_guest": 36}, "lowest_empty_orbital": {"eV": 2.25, "percent_on_the_guest": 3}}}}, "HSE06": {"moments_and_shares": "Hirshfeld's and Voronoi's, in our DFT code", "nearest_atoms_of_the_replaced_atom_Å": {"P": [2.36, 2.36, 2.36, 2.36]}, "by_charge": {"+1": {"nearest_atoms_Å": {"P": [2.36, 2.37, 2.46, 2.46]}, "guest_off_its_site_Å": 0.19, "largest_move_of_a_host_atom_Å": 0.2, "the_cell's_moment_μB": 1, "moment_on_the_guest_μB": 0.19, "highest_filled_orbital": {"eV": -0.34, "percent_on_the_guest": 12}, "lowest_empty_orbital": {"eV": 0.42, "percent_on_the_guest": 18}}, "0": {"no_atom_moved_in_this_functional": true, "nearest_atoms_Å": {"P": [2.38, 2.39, 2.46, 2.46]}, "guest_off_its_site_Å": 0.14, "largest_move_of_a_host_atom_Å": 0.13, "the_cell's_moment_μB": 2, "moment_on_the_guest_μB": 0.45, "highest_filled_orbital": {"eV": -0.08, "percent_on_the_guest": 17}, "lowest_empty_orbital": {"eV": 0.78, "percent_on_the_guest": 21}}, "-1": {"no_atom_moved_in_this_functional": true, "nearest_atoms_Å": {"P": [2.4, 2.41, 2.42, 2.42]}, "guest_off_its_site_Å": 0.02, "largest_move_of_a_host_atom_Å": 0.1, "the_cell's_moment_μB": 1, "moment_on_the_guest_μB": 0.26, "highest_filled_orbital": {"eV": 0.24, "percent_on_the_guest": 20}, "lowest_empty_orbital": {"eV": 1.0, "percent_on_the_guest": 24}}, "-2": {"nearest_atoms_Å": {"P": [2.4, 2.4, 2.41, 2.41]}, "guest_off_its_site_Å": 0.01, "largest_move_of_a_host_atom_Å": 0.07, "the_cell's_moment_μB": 0, "highest_filled_orbital": {"eV": 0.43, "percent_on_the_guest": 23}, "lowest_empty_orbital": {"eV": 2.68, "percent_on_the_guest": 1}}}}, "DD-RSH-CAM": {"moments_and_shares": "Hirshfeld's and Voronoi's, in our DFT code", "nearest_atoms_of_the_replaced_atom_Å": {"P": [2.35, 2.35, 2.35, 2.35]}, "by_charge": {"+1": {"nearest_atoms_Å": {"P": [2.44, 2.44, 2.44, 2.44]}, "guest_off_its_site_Å": 0.01, "largest_move_of_a_host_atom_Å": 0.09, "the_cell's_moment_μB": 3, "moment_on_the_guest_μB": 0.58, "highest_filled_orbital": {"eV": -0.41, "percent_on_the_guest": 11}, "lowest_empty_orbital": {"eV": 0.63, "percent_on_the_guest": 18}}, "0": {"nearest_atoms_Å": {"P": [2.39, 2.39, 2.47, 2.47]}, "guest_off_its_site_Å": 0.15, "largest_move_of_a_host_atom_Å": 0.15, "the_cell's_moment_μB": 2, "moment_on_the_guest_μB": 0.43, "highest_filled_orbital": {"eV": -0.09, "percent_on_the_guest": 16}, "lowest_empty_orbital": {"eV": 0.93, "percent_on_the_guest": 19}}, "-1": {"nearest_atoms_Å": {"P": [2.41, 2.41, 2.42, 2.42]}, "guest_off_its_site_Å": 0.02, "largest_move_of_a_host_atom_Å": 0.11, "the_cell's_moment_μB": 1, "moment_on_the_guest_μB": 0.24, "highest_filled_orbital": {"eV": 0.23, "percent_on_the_guest": 18}, "lowest_empty_orbital": {"eV": 1.14, "percent_on_the_guest": 22}}, "-2": {"nearest_atoms_Å": {"P": [2.41, 2.41, 2.42, 2.42]}, "guest_off_its_site_Å": 0.01, "largest_move_of_a_host_atom_Å": 0.07, "the_cell's_moment_μB": 0, "highest_filled_orbital": {"eV": 0.42, "percent_on_the_guest": 20}, "lowest_empty_orbital": {"eV": 2.8, "percent_on_the_guest": 1}}}}}, "structure": {"host": {"relaxed_in": "r²SCAN", "relaxed_by": "our DFT code", "cell": {"a": 5.459}, "sites": [["Ga", "3c", 0, 0.5, 0.5], ["Al", "1a", 0, 0, 0], ["P", "4e", 0.25, 0.25, 0.25]], "starting_structure": "an ordered model of a disordered alloy, made by putting other elements into a structure from the Materials Project or the Crystallography Open Database and relaxing it with the learned potential PET-OMat"}, "defect_in_r²SCAN": {"supercell_vectors_Å": [[-5.459, -5.459, 5.459], [-5.459, 5.459, 5.459], [-5.459, 0.0, -10.919]], "the_16_nearest_atoms_from_the_guest_by_charge_Å": {"+1, not settled": [["P", 1.48, -1.12, -1.46], ["P", -1.49, -1.12, 1.47], ["P", 1.4, 1.47, 1.4], ["P", -1.41, 1.47, -1.38], ["Ga", -0.02, -2.51, -2.72], ["Ga", 0.01, -2.51, 2.73], ["Ga", 2.74, -2.52, 0.02], ["Ga", -2.74, -2.51, 0.0], ["Ga", -2.78, 0.12, -2.76], ["Ga", 2.77, 0.12, 2.77], ["Ga", 0.01, 2.85, -2.71], ["Ga", -0.02, 2.85, 2.72], ["Ga", 2.72, 2.85, -0.02], ["Ga", -2.74, 2.86, 0.02], ["Ga", 2.83, 0.18, -2.82], ["Ga", -2.83, 0.19, 2.83]], "0, not settled": [["P", 1.47, -1.22, -1.43], ["P", -1.47, -1.21, 1.45], ["P", -1.4, 1.51, -1.35], ["P", 1.38, 1.51, 1.38], ["Ga", 0.0, -2.56, -2.71], ["Ga", -0.01, -2.56, 2.73], ["Ga", -2.75, -2.58, 0.03], ["Ga", 2.75, -2.58, -0.01], ["Ga", -2.74, 0.12, -2.71], ["Ga", 2.73, 0.12, 2.74], ["Ga", 2.78, 0.14, -2.76], ["Ga", 0.0, 2.85, -2.7], ["Ga", -2.79, 0.14, 2.79], ["Ga", -0.01, 2.85, 2.73], ["Ga", 2.73, 2.86, 0.0], ["Ga", -2.74, 2.86, 0.02]], "-1": [["P", 1.43, -1.32, -1.42], ["P", -1.42, -1.31, 1.43], ["P", -1.43, 1.34, -1.42], ["P", 1.42, 1.33, 1.44], ["Ga", -2.72, -2.67, 0.03], ["Ga", 2.72, -2.68, -0.02], ["Ga", 0.02, -2.68, -2.72], ["Ga", 2.71, 2.7, 0.03], ["Ga", -0.02, -2.68, 2.73], ["Ga", -0.03, 2.7, -2.71], ["Ga", -2.72, 2.7, -0.02], ["Ga", 0.02, 2.7, 2.72], ["Ga", -2.77, 0.03, -2.77], ["Ga", 2.78, -0.01, -2.76], ["Ga", 2.77, 0.02, 2.78], ["Ga", -2.78, -0.01, 2.77]], "-2": [["P", 1.38, -1.39, -1.38], ["P", -1.38, -1.39, 1.39], ["P", -1.39, 1.4, -1.39], ["P", 1.38, 1.4, 1.4], ["Ga", 2.72, -0.04, -2.71], ["Ga", -2.72, -0.05, 2.72], ["Ga", -0.04, 2.73, -2.71], ["Ga", 2.71, 2.73, 0.04], ["Ga", -2.72, 0.05, -2.72], ["Ga", 2.72, 0.05, 2.73], ["Ga", -2.71, 2.74, -0.04], ["Ga", 2.72, -2.73, -0.05], ["Ga", 0.03, 2.73, 2.72], ["Ga", 0.05, -2.73, -2.73], ["Ga", -2.72, -2.73, 0.06], ["Ga", -0.06, -2.73, 2.73]]}}}, "notes": {"on all the methods": ["Charges from +4 to −2 were calculated, in a supercell of 48 atoms whose images lie 9.5 Å apart. There, at one mean-value k-point, away from Γ, VASP relaxed 70 defect structures with PBEsol, and then, with r²SCAN, the best at each charge that the defect held. A relaxation stops, often at its first step in the second functional, once it is predicted to gain under 4 meV more in the first or 8 meV in the second (16 after its first step), and that gain is counted. One that runs out of steps may have up to 50 meV left. The size correction (after Kumagai and Oba) uses a static permittivity of 10.9. Of the structures in PBEsol, 44 began from random distortions, at charges of +2, +1, 0, −1 and −2. Where PBEsol left other forms near the best there, the lowest few were relaxed in r²SCAN too. That stage found no clearly lower state that is counted.", "An electron that might trap itself beside it wasn't sought.", "Only the nearest neighbours are listed, so longer bonds may be left out.", "Every value leaves out spin–orbit coupling, which in r²SCAN narrows the host's gap by 0.02 eV (1%). It is strong in the 5d shell of Au, so any level or spin that involves that shell is less sure.", "The host was relaxed with its symmetry kept. On a coarser k-mesh that both codes took, VASP's gap with the supercell's PAW files differs from our DFT code's in HSE06 by +0.000 eV (+0.0%), and in DD-RSH-CAM by +0.007 eV (+0.3%).", "DD-RSH-CAM's share of exact exchange comes from the electronic permittivity in r²SCAN, and wasn't made self-consistent. Fitted to the screening in the random-phase approximation on r²SCAN's bands, its inverse range is 1.25 Å⁻¹.", "The search can still miss a lower structure. In 91 settled defects of a random sample, twelve further random starting structures at each charge that they held lowered the least energy at some Fermi level by over 0.1 eV in 11, in r²SCAN's first supercell. The median of those falls was 0.4 eV (17% of the gap), and the largest 1.9 eV. Counting unstable charges too, 27 of 424 states fell by over 0.1 eV. This record's values include no such further random structures.", "To scale any error here, 0.1 eV is 4.4% of this crystal's gap in HSE06. The tests and other runs of ours that the methods' notes cite mostly used earlier builds of the programs."], "on r²SCAN": ["Aligned by the mean electrostatic potential, HSE06's valence-band top lies 0.26 eV below r²SCAN's, and its conduction-band bottom 0.14 eV above r²SCAN's, whose gap is 1.89 eV with the supercell's settings. Unless it is said below, a deep level stays put while those edges move, so its depth changes by that edge's shift.", "With r²SCAN, VASP also relaxed the states that are stable or nearly so in a larger supercell, of 96 atoms whose images lie 13.4 Å apart, and corrected them likewise. That changed their energies by −0.38 eV at +1, −0.21 eV at 0, −0.05 eV at −1 and −0.01 eV at −2. The results include those changes, while the structures and the relaxation that follows a capture are the first cell's. Any other charge takes the change of the nearest one that was repeated. Counting from the valence-band top, the first cell alone gave (+1/0) at 0.14 eV; (0/−1) at 0.70 eV; (−1/−2) at 1.19 eV. A still larger cell might move (+1/0) and (0/−1) by up to as much again, either way.", "At a charge of 0, with two unpaired electrons and 61% of the atoms' spin on one Au and two P, it has 4 P at 2.38 to 2.46 Å, where Al had 4 P at 2.36 Å. At a charge of −1, with one unpaired electron and 32% of the atoms' spin on one Au, it has 4 P at 2.41 Å, where Al had 4 P at 2.36 Å. At a charge of +1, with one unpaired electron and 63% of the atoms' spin on one Au and two P, it has 4 P at 2.36 to 2.46 Å, where Al had 4 P at 2.36 Å. At a charge of −2, it has 4 P at 2.40 Å, where Al had 4 P at 2.36 Å.", "These energies put the crystal 3 meV per atom above its competing phases of other formulas, which is within the functional's error, so it is taken as level with them, which narrows the chemical potentials' range or fixes them.", "At a charge of −2 the defect can capture a hole from the valence-band top, which frees 1.23 eV. The atoms then move, by 2.2 amu^½ Å in mass-weighted distance, and give 0.16 eV to phonons, so the emission peaks at 1.07 eV. Of that relaxation, 0.03 eV is the correction for the cell's size, mostly for the ions' polarisation beyond it. The motion and its forces are only those within the cell. By the forces that set off that motion, the phonons' mean energy is 28 meV, and so the Huang–Rhys factor is 5.6. That makes the band 0.16 eV wide at half its height in the cold, and 0.22 eV at 300 K. The two states' parabolas cross 1.8 eV up, which is the classical barrier to capture without light. Any error in HSE06's gap passes into these energies. Stiff modes rule the phonons' mean energy, so the Huang–Rhys factor is a lower bound. This isn't the light of a transition within Au's own d or f shells, which wasn't calculated. In our tests of an earlier version of this method in GaN, emission peaks were 0.15 to 0.9 eV too low, or 4 to 26% of its gap.", "Where Au has a partly filled d or f shell, its levels are less sure, since r²SCAN misplaces such a shell. The spin isn't settled, since in the first supercell, with three unpaired electrons the charge of +1 lies only about 0.01 eV higher than with one; and with no unpaired electrons the charge of 0 lies only about 0.01 eV higher than with two.", "With the Fermi level at the valence-band top, the formation energy is 4.13 eV at a charge of +4 and 2.82 eV at +3. By these runs those charges are never stable, and in a larger cell the defect may not keep them.", "With the Fermi level less than 0.32 eV below the conduction-band bottom its energy is below zero, so it would form until it had pushed the Fermi level back.", "The chemical potentials rest on energies at 0 K in r²SCAN, by our DFT code, of the elements, the host and any competing phases, each relaxed within its symmetry and searched for lower magnetic states in small cells. Those phases were picked from lists of known and predicted crystals by earlier calculations and learned potentials' estimates, so one may have been missed. Unmeasured cells that seem to be only the host with a little of the guest weren't counted.", "The formation energy depends only on the difference between the two chemical potentials, and other pairs may give the same.", "The potentials depend on a compound of which our lists have no measured structure. If it isn't really so stable, the defect would usually cost less."], "on HSE06": ["Our DFT code then relaxed the perfect cell and eleven of the defect's structures in HSE06, on the same lattice. The perfect cell's atoms hardly moved. The valence-band top and the gap of 2.29 eV are HSE06's by our DFT code for the crystal's own cell, whose atoms were relaxed likewise, but on a k-mesh and with its symmetry kept. That hardly changed the gap.", "At each structure's end our DFT code searched for a lower electronic state, with the net spin free. The atoms were held in that search, so it can miss a state that is lower only once they have moved. For the states that count it found none more than 0.03 eV lower.", "At a charge of +1 the defect was also relaxed from the structure and spin that it first had in DD-RSH-CAM, which gave no clearly lower state that it holds tightly. At a charge of +1 the defect was also relaxed from this hybrid's state at a charge of 0, with a further hole put on another P nearby, which gave no clearly lower state with that hole trapped.", "With r²SCAN, VASP also relaxed the states that are stable or nearly so in a larger supercell, of 96 atoms whose images lie 13.4 Å apart, and corrected them likewise. That changed their energies by −0.38 eV at +1, −0.21 eV at 0, −0.05 eV at −1 and −0.01 eV at −2. HSE06 wasn't run in that cell, and its energies at those charges are given the same changes. A still larger cell might move a level by up to as much again, either way. Any other charge takes the change of the nearest one that was repeated.", "Counting from the valence-band top, the study from r²SCAN's energies, in the same gap, has (+1/0) at 0.31 eV; (0/−1) at 0.86 eV; (−1/−2) at 1.23 eV.", "At a charge of 0, with two unpaired electrons and 54% of the atoms' spin on one Au and two P, it has 4 P at 2.38 to 2.46 Å, where Al had 4 P at 2.36 Å. At a charge of +1, with one unpaired electron and 60% of the atoms' spin on two P and one Au, it has 4 P at 2.36 to 2.46 Å, where Al had 4 P at 2.36 Å. At a charge of −1, with one unpaired electron and 49% of the atoms' spin on one Au and two P, it has 4 P at 2.41 Å, where Al had 4 P at 2.36 Å. At a charge of −2, it has 4 P at 2.40 Å, where Al had 4 P at 2.36 Å.", "The defect's own relaxation in HSE06 gained 0.01 eV at +4, 0.01 eV at +3, 0.01 eV at +2, 0.01 eV at +1, 0.00 eV at 0, 0.00 eV at −1 and 0.00 eV at −2.", "The atoms then move, by 2.4 amu^½ Å in mass-weighted distance, and give 0.20 eV to phonons, so the emission peaks at 0.96 eV. Of that relaxation, 0.04 eV is the correction for the cell's size, mostly for the ions' polarisation beyond it. The motion and its forces are only those within the cell. By the forces that set off that motion, the phonons' mean energy is 28 meV, and so the Huang–Rhys factor is 7.0. That makes the band 0.18 eV wide at half its height in the cold, and 0.25 eV at 300 K. The two states' parabolas cross 1.2 eV up, which is the classical barrier to capture without light. Any error in HSE06's gap passes into these energies. Stiff modes rule the phonons' mean energy, so the Huang–Rhys factor is a lower bound. This isn't the light of a transition within Au's own d or f shells, which wasn't calculated. This hybrid's light, as it's calculated here, wasn't checked against measurement.", "Where Au has a partly filled d or f shell, its levels are less sure, since its starting structures and spins come from semilocal functionals, and a hybrid too can misplace such a shell.", "The search can miss holes that are trapped on separate anions, and the hybrid was given a further start for them only where its notes say so, on one choice of atoms. So a state with several holes may lie lower than any here, by some tenths of an eV or more, which would move or add levels on the valence band's side.", "A further hole began with its spin parallel to the others. "], "on DD-RSH-CAM": ["Our DFT code then relaxed the perfect cell and nine of the defect's structures in DD-RSH-CAM, on the same lattice. The perfect cell's atoms moved by up to 0.01 Å, which gained 0.01 eV, and the defect's structures were given the same moves beforehand. The valence-band top and the gap of 2.38 eV are DD-RSH-CAM's by our DFT code for the crystal's own cell, whose atoms were relaxed likewise, but on a k-mesh and with its symmetry kept. That widened the gap by 0.01 eV. DD-RSH-CAM's share of exact exchange falls from 100% at short range to 11% at long range, which is the inverse of the crystal's electronic permittivity, and is half way between at 0.4 Å.", "At each structure's end our DFT code searched for a lower electronic state, with the net spin free. The atoms were held in that search, so it can miss a state that is lower only once they have moved. For the states that count it found none more than 0.03 eV lower.", "With r²SCAN, VASP also relaxed the states that are stable or nearly so in a larger supercell, of 96 atoms whose images lie 13.4 Å apart, and corrected them likewise. That changed their energies by −0.38 eV at +1, −0.21 eV at 0, −0.05 eV at −1 and −0.01 eV at −2. DD-RSH-CAM wasn't run in that cell, and its energies at those charges are given the same changes. A still larger cell might move a level by up to as much again, either way. Any other charge takes the change of the nearest one that was repeated.", "Counting from the valence-band top, the study from r²SCAN's energies, in HSE06's gap of 2.3 eV, has (+1/0) at 0.31 eV; (0/−1) at 0.86 eV; (−1/−2) at 1.23 eV. That puts (+1/0) 1.98 eV, (0/−1) 1.42 eV and (−1/−2) 1.06 eV below HSE06's conduction-band bottom.", "At a charge of 0, with two unpaired electrons and 53% of the atoms' spin on one Au and two P, it has 4 P at 2.39 to 2.47 Å, where Al had 4 P at 2.35 Å. At a charge of +1, with three unpaired electrons and 66% of the atoms' spin on one Au and four P, it has 4 P at 2.44 Å, where Al had 4 P at 2.35 Å. At a charge of −1, with one unpaired electron and 58% of the atoms' spin on one Au and three P, it has 4 P at 2.42 Å, where Al had 4 P at 2.35 Å. At a charge of −2, it has 4 P at 2.42 Å, where Al had 4 P at 2.35 Å.", "The defect's own relaxation in DD-RSH-CAM gained 0.02 eV at +4, 0.01 eV at +3, 0.01 eV at +2, 0.01 eV at +1, 0.01 eV at 0, 0.01 eV at −1 and 0.01 eV at −2.", "At a charge of −2 the defect can capture a hole from the valence-band top, which frees 1.22 eV. Its luminescence isn't settled, since too much of its relaxation depends on how the final state lies in the supercell. The atoms then move, by 2.2 amu^½ Å in mass-weighted distance. Any error in DD-RSH-CAM's gap passes into these energies. The two charges' structures weren't found in matching places and orientations, and copies that are alike in the crystal can differ in energy in this supercell at its one k-point. So the final state was relaxed again from its copy nearest the initial structure, and ended 0.05 eV higher.", "Where Au has a partly filled d or f shell, its levels are less sure, since its starting structures and spins come from semilocal functionals, and a hybrid too can misplace such a shell.", "The search can miss holes that are trapped on separate anions, and the hybrid was given a further start for them only where its notes say so, on one choice of atoms. So a state with several holes may lie lower than any here, by some tenths of an eV or more, which would move or add levels on the valence band's side."]}, "run_times": ["HSE06 single point, with a search for lower states, in our DFT code, 2 runs (48 atoms): 89 to 1,383 s each on 8 vCPUs (Intel Xeon).", "HSE06 relaxation, with a search for lower states, in our DFT code, 13 runs (48 atoms): 38 to 1,669 s each on 8 vCPUs (AMD EPYC, Intel Xeon).", "HSE06 band edges of the host in our DFT code, 2 runs (8 atoms): 6 to 7 s each on 16 vCPUs (AMD EPYC, Intel Xeon).", "HSE06 relaxation of the host's own cell in our DFT code (8 atoms): 9 s on 8 vCPUs (AMD EPYC).", "DD-RSH-CAM single point, with a search for lower states, in our DFT code, 2 runs (48 atoms): 272 to 1,629 s each on 8 vCPUs (Intel Xeon).", "DD-RSH-CAM relaxation, with a search for lower states, in our DFT code, 11 runs (48 atoms): 216 to 2,010 s each on 8 vCPUs (AMD EPYC, Intel Xeon).", "DD-RSH-CAM band edges of the host in our DFT code, 2 runs (8 atoms): 9 s each on 16 vCPUs (AMD EPYC).", "DD-RSH-CAM relaxation of the host's own cell in our DFT code (8 atoms): 35 s on 8 vCPUs (Intel Xeon).", "HSE06 single point of a reference in our DFT code, 2 runs (1 atoms): 9 s each on 8 vCPUs (AMD EPYC).", "r²SCAN single point, with a search for lower states, in our DFT code, 5 runs (48 atoms): 25 to 73 s each on 8 vCPUs (AMD EPYC, Intel Xeon).", "r²SCAN single point of a reference in our DFT code, 2 runs (1 atoms): 3 s each on 8 vCPUs (AMD EPYC).", "G₀W₀ of the host in our DFT code (8 atoms): 7 s on 16 vCPUs (Intel Xeon).", "G₀W₀ of a doped supercell in our DFT code (48 atoms): 126 s on 16 vCPUs (AMD EPYC)."]}